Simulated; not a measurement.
{"formula": "MgZr6Bi", "space_group": "Amm2", "property": "electric field gradients and quadrupole couplings", "method": {"name": "r²SCAN", "program": "dft", "known_error": "In our tests on 74 crystals, 83 quadrupole couplings of various elements lay typically 10% from the measured ones, and within 25% four times in five, though small ones can be far off."}, "notes": ["The gradients are for atoms at rest. Vzz is the tensor's principal value of largest size. A coupling is the size of eQVzz/h, for the isotope's tabulated quadrupole moment Q (Stone, IAEA, INDC(NDS)-0833, 2021, and for Bi arXiv:2503.19488). A site's number counts its element's sites in the structure's order. The gradients are calculated with harder PAW data than usual, which can change the gradients at elements other than Bi by about a tenth.", "Spin–orbit coupling is left out, which can move the gradients at and beside Bi. In our tests it moved some heavy elements' by next to nothing, and Bi's in Bi₂Se₃ by over half."], "caution": "Some of these results are doubtful; see the notes after them.", "structure": {"cell": {"a": 5.228, "b": 6.438, "c": 10.986}, "sites": [["Mg", "2a", 0, 0, 0], ["Zr", "2b", 0.5, 0, 0.1774], ["Zr", "2b", 0.5, 0, 0.6784], ["Zr", "4d", 0, 0.2465, 0.7429], ["Zr", "4e", 0.5, 0.2453, 0.9278], ["Bi", "2a", 0, 0, 0.4934]], "relaxed_in": "r²SCAN", "starting_structure": "a calculated one from the Alexandria database"}, "values": {"sites": {"Mg": {"Vzz_1e21_V_per_m2": 2.19, "asymmetry": 0.21, "isotope": "25Mg", "quadrupole_coupling_size_MHz": 10.5, "highest_NQR_line_MHz": 3.13}, "Zr1": {"Vzz_1e21_V_per_m2": 3.34, "asymmetry": 0.14, "isotope": "91Zr", "quadrupole_coupling_size_MHz": 14.2, "highest_NQR_line_MHz": 4.25}, "Zr2": {"Vzz_1e21_V_per_m2": -2.31, "asymmetry": 0.93, "isotope": "91Zr", "quadrupole_coupling_size_MHz": 9.85, "highest_NQR_line_MHz": 2.63}, "Zr3": {"Vzz_1e21_V_per_m2": 6.29, "asymmetry": 0.29, "isotope": "91Zr", "quadrupole_coupling_size_MHz": 26.8, "highest_NQR_line_MHz": 7.9}, "Zr4": {"Vzz_1e21_V_per_m2": 3.75, "asymmetry": 0.41, "isotope": "91Zr", "quadrupole_coupling_size_MHz": 15.9, "highest_NQR_line_MHz": 4.64}, "Bi": {"Vzz_1e21_V_per_m2": 10.1, "asymmetry": 0.38, "Vzz_axis": "along b (towards a neighbouring Mg)", "isotope": "209Bi", "quadrupole_coupling_size_MHz": 103, "highest_NQR_line_MHz": 17.0}}}, "ground_state": {"method": "r²SCAN", "program": "dft", "energy_above_hull_meV_per_atom": 94, "magnetic_order": "none"}, "notes_on_the_results": {"notes": ["By Löwdin's projections, Bi's p orbital along the axis of Vzz holds 1.28 electrons, and the two across it 1.24 each on average. These counts move charge from anions to cations, so they compare only between sites with like neighbours, and to about 0.03 electron. In our tests an imbalance of under 0.2 electron followed the gradient poorly.", "At Mg, Zr1, Zr2, Zr3 and Zr4, a coarser mesh of k-points may change the gradient by up to a quarter, or by 0.04 × 10²¹ V/m² where it is small.", "Where the asymmetry is near 1, Vzz's sign and axis say little."]}, "run_times": {"this_property": ["r²SCAN single point with electric field gradients, 2 runs (8 atoms, 800 eV cutoff): 42 s (960 k-points) and 78 s (2,160 k-points) on 16 vCPUs (AMD EPYC).", "r²SCAN single point (8 atoms, 504 k-points): 35 s on 4 vCPUs (AMD EPYC).", "Together these used 34 vCPU-minutes."]}}